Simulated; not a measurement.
{"formula": "Hf2Ru3In", "space_group": "P4/mmm", "property": "Mössbauer parameters", "of": {"nucleus": "99Ru"}, "method": {"name": "r²SCAN", "program": "dft", "known_error": "In our tests its isomer shifts missed 11 measured ones by 0.06 mm/s on average, of a range of 1.9."}, "notes": ["The parameters are for atoms at rest. Velocities are for the γ ray of 89.4 keV. The coupling is eQVzz, for the excited level's tabulated quadrupole moment Q of +231 mb (Stone, IAEA, INDC(NDS)-0833, 2021). A site's number counts its element's sites in the structure's order.", "The isomer shift is against Ru metal, from the density at the nucleus by a straight line that is fitted to the measured shifts of 11 sites. Four of those are complex ions, which we calculated in salts of our own choice. We haven't compared this nucleus's calculated couplings with measured ones.", "Spin–orbit coupling is left out, which can move the gradients at and beside Hf and In. In our tests it moved some heavy elements' by next to nothing, and Bi's in Bi₂Se₃ by over half."], "structure": {"cell": {"a": 3.231, "c": 9.595}, "sites": [["Hf", "2g", 0, 0, 0.1701], ["Ru", "1c", 0.5, 0.5, 0], ["Ru", "2h", 0.5, 0.5, 0.329], ["In", "1b", 0, 0, 0.5]], "relaxed_in": "r²SCAN", "starting_structure": "a calculated one from the Alexandria database"}, "values": {"sites": {"Ru1": {"isomer_shift_mm_per_s": -0.11, "quadrupole_coupling_mm_per_s": -0.02, "Vzz_1e21_V_per_m2": -0.24, "asymmetry": 0, "Vzz_axis": "along c"}, "Ru2": {"isomer_shift_mm_per_s": -0.42, "quadrupole_coupling_mm_per_s": -0.26, "Vzz_1e21_V_per_m2": -3.41, "asymmetry": 0, "Vzz_axis": "along c"}}, "mean_isomer_shift_mm_per_s": -0.32}, "ground_state": {"method": "r²SCAN", "program": "dft", "energy_above_hull_meV_per_atom": 16, "magnetic_order": "none"}, "notes_on_the_results": {"notes": ["By Löwdin's projections, Ru1's d orbitals hold 7.41 electrons, and dxy + dx²−y² − (dxz + dyz)/2 − dz² is +0.02, with z along the axis of Vzz; Ru2's d orbitals hold 7.53 electrons, and dxy + dx²−y² − (dxz + dyz)/2 − dz² is −0.06, with z along the axis of Vzz. These counts move charge from anions to cations, so they compare only between sites with like neighbours, and to about 0.03 electron. A positive imbalance makes Vzz more positive, but uneven p orbitals, which aren't counted, often outweigh it."]}, "run_times": {"this_property": ["r²SCAN single point with electric field gradients (6 atoms, 3,888 k-points): 16 s on 16 vCPUs (AMD EPYC).", "r²SCAN single point with electric field gradients (6 atoms, 1,960 k-points): 28 s on 4 vCPUs (AMD EPYC).", "r²SCAN single point (6 atoms, 864 k-points): 19 s on 4 vCPUs (AMD EPYC).", "Together these used 7.4 vCPU-minutes."]}}